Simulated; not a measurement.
{"fragment": "Al(C2H5)3", "formula": "AlC6H15", "covered_by": "C2H5*, 6 in the cell, or 4.1 a nm²", "face": "θ-CuAl₂(001)", "about": "Part of a network of reactions for the thermal atomic layer deposition of CuAl2 on itself. The slab was cut from the crystal at rev-vdW-DF2's lattice (a = 6.044, c = 4.870 Å), and is 7.1 Å thick, with its lowest 55% of atoms held and Al outermost. In rev-vdW-DF2 it had the lowest surface energy of 29 endings of 9 low-index faces that aren't polar, each in its smallest cell, at chemical potentials midway between those of the film's equilibria with its two neighbouring solids. In rev-vdW-DF2's tests of this slab with Cl, CO and an adatom, a finer k-mesh than the energies' moved an energy of adsorption by up to 0.07 eV (5.8%), a wider cell (where the site was the same) by 0.02 eV (1.8%), and more held layers by 0.10 eV (8.0%), where the percentages are of those energies' mean size. The film is taken to be this form of the crystal, though it may grow in another, or be amorphous.", "method": "Plane-wave PAW DFT in our DFT code. rev-vdW-DF2 made the structures and vibrations, from starts that learned potentials proposed, and r²SCAN+rVV10, optB88-vdW and RPBE are single points on those structures. optB88-vdW is close kin to rev-vdW-DF2, so their agreement shows little. RPBE has no dispersion, so it binds large fragments too weakly, to the slab and to each other. A star marks what is adsorbed. Energies are electronic, with no zero-point energy unless they say so. PET-MAD ran with D3 dispersion. The slab is Al64Cu24, with its lowest 48 atoms held, in a cell of 1.46 nm² by 27.5 Å, with a dipole correction. Its k-mesh is 3×3 for structures and 3×3 for energies, which are extrapolated from a Gaussian smearing of 0.2 eV. Each energy had a search for lower electronic states. rev-vdW-DF2's also tested for a magnet, and the other methods have spin only where it found one. In a bond or a structure the slab's atoms are marked (s) and the layer's (l), and z is from the slab's highest atom under the layer alone. Atoms count as bonded within 1.22 times the sum of their covalent radii plus 0.1 Å, and hollows of different stacking aren't told apart. Wavenumbers are with the slab held still, so by the reduced mass the stretch of a bond to one of its atoms is too low, by up to about half where that atom is much the lighter. The layer is held still too, so the stretch of a heavy atom's bond to one of its light atoms can be several times too low. The layer's copies are spectators, and whatever the equation names is added to them. Every structure has that same count, which stay whole on the slab but are arranged anew, and its energy is taken against the layer alone, as its own search arranged it, which needn't be the lowest way. What is added can squeeze the spectators into the rest of a small cell, which can cost more than on a wide face at this coverage. Only a metal atom that is added, bare or in a complex, may bond to spectators, and not if one of its ligands is their like. Any other bond to one counts as another species, and so as another step. Whether such a layer would form, or last at a process's temperature, isn't tested here.", "the_layer_alone_in_rev-vdW-DF2": {"copies_by_their_bonds": {"C to 1 Al": 6}, "it_rebuilds_the_face": "It moves atoms of the slab by up to about 0.9 Å."}, "known_errors": ["Against 9 binding energies of H, O and small molecules on Ru, Rh and Ir, derived from measurements, the mean absolute error was 0.33 eV (29% of the mean size) in rev-vdW-DF2, 0.49 (43%) in r²SCAN+rVV10, 0.33 (29%) in optB88-vdW and 0.29 (25%) in RPBE. In rev-vdW-DF2, all of them were too strong. RPBE's error is mostly that of NH₃ and two alkanes, which it binds too weakly or not at all. In rev-vdW-DF2, 7 differences between them of over 0.2 eV (0.61 on average) were 25% off, and 100% had the right sign. So rev-vdW-DF2 missed our pass mark (0.2 eV and 25%, with differences under 50% off and 85% right in sign). Trends between faces are barely tested. No measured case had a halogen, a precursor or a large ligand, or was on Mo or a compound.", "In all 26 whole reactions that were checked against tabulated enthalpies (of metal halides, carbonyls and RuO₄), all four methods put the way from the gaseous precursor to the film too far uphill, by a mean 1.6 to 1.9 eV a molecule (47% to 57% of the mean size). Their spread doesn't show this error, and how it's shared among the steps is unknown.", "That check is of clean faces. Among spectators only two values were checked, water's binding among O on Ru and CO's barrier to burning among O on Rh (with 0.44 of a layer, against the measured 0.5), and the mean absolute error was 0.18 eV (20% of the mean size) in rev-vdW-DF2, 0.33 (37%) in r²SCAN+rVV10, 0.18 (21%) in optB88-vdW and 0.27 (30%) in RPBE. These are too few for a pass.", "A lower arrangement may exist. A fragment that is no step's reactant has seldom had such a start.", "Of 161 random states and tops on covered faces, a search twice as long from another seed found one lower by over 0.1 eV for 29 (18%), by 1.12 eV at most, and only a higher one for 25. It found one for 1 of the 2 that had none.", "In 14 random cases with no spin in the narrower cells, VASP's r²SCAN+rVV10 gave the saddles' heights over their two ends within 0.008 eV of this program's on average (1.0% of their mean size), and 0.04 eV at worst."], "search": "The learned potential PET-MAD relaxed 56 starts, and then 64 changes to the lowest. The starts brought the free molecule down onto the layer or into a hole in it, or took its poses from the clean face, so a lower form may lie behind a barrier. Some were set aside, as it broke up (5 starts). Another learned potential relaxed the lowest again. DFT relaxed 6 of the proposed structures.", "reaction": "Al(C2H5)3(g) → Al(C2H5)3*", "its_energy_eV": {"covered": {"rev-vdW-DF2": -0.64, "r²SCAN+rVV10": -0.69, "optB88-vdW": -0.86, "RPBE": 0.6, "range": "1.46 eV, 209% of their mean size (0.22 eV without RPBE)", "signs": "differ, but only by RPBE's"}, "clean": {"rev-vdW-DF2": -1.23, "r²SCAN+rVV10": -1.34, "optB88-vdW": -1.29, "RPBE": -0.02}}, "rise_from_the_clean_face_eV": {"rev-vdW-DF2": 0.59, "r²SCAN+rVV10": 0.65, "optB88-vdW": 0.43, "RPBE": 0.61, "range": "0.22 eV, 39% of their mean size (0.22 eV without RPBE)", "signs": "agree"}, "entrance": "PET-MAD pressed the molecule through the layer onto the slab and lifted it off in several ways, and DFT relaxed only the highest point of the lowest one or two, with the height of its centre held and springs that keep its bonds from stretching far, which can raise it. A point whose layer then moved by over 0.8 Å is passed over, so the easiest way in may be lower. It lay 6.0 Å from the slab, and at -0.11 eV against the free molecule in rev-vdW-DF2. So no clear barrier over the gas was seen, but the potential may hide one further in. The layer moved by up to 0.4 Å in that relaxation, so a point further in may lie higher.", "in_rev-vdW-DF2": {"bonded": "it lies clear of the slab", "bonded_on_the_clean_face": "Al to 2 Al; C to 1 Al", "bonds_to_the_slab_Å": "none, and the nearest contact is 3.43 Å", "own_bonds_Å": {"Al1–C2": 1.99, "C2–C5": 1.54, "Al1–C9": 1.99, "C9–C12": 1.54, "Al1–C16": 1.98, "C16–C19": 1.53}, "bader_charge_e": -0.01, "bader_charges_e": {"Al1": 2.22, "C2": -0.65, "C5": 0.04, "C9": -0.65, "C12": 0.03, "C16": -0.65, "C19": 0.04}, "work_function_eV": {"the_layer_alone": 4.16, "with_it": 4.37}, "wavenumbers_cm-1": "35 52 55 61 67 71 89 102 111 128 137 151 200 237 249 271 294 299 467 517 535 602 626 636 888 893 907 933 938 942 989 995 1003 1175 1180 1184 1211 1217 1222 1356 1360 1363 1391 1393 1396 1439 1440 1446 1452 1456 1457 2866 2868 2880 2899 2912 2919 2940 2941 2944 2950 2953 2966 2971 2986 2995", "to_the_nearest_spectators_Å": ["H11–H(l) 2.15", "H15–H(l) 2.28", "H14–H(l) 2.32"], "structure_Å": "Al1 0.00 0.00 4.75; C2 1.76 -0.71 5.34; H3 1.76 -1.81 5.35; H4 1.81 -0.42 6.41; C5 3.01 -0.18 4.62; H6 3.05 0.92 4.64; H7 3.03 -0.48 3.56; H8 3.95 -0.55 5.07; C9 -0.15 1.95 4.41; H10 -0.02 2.38 5.43; H11 0.71 2.34 3.85; C12 -1.46 2.49 3.81; H13 -2.35 2.05 4.30; H14 -1.55 3.58 3.90; H15 -1.53 2.25 2.73; C16 -1.67 -0.90 5.32; H17 -2.54 -0.38 4.86; H18 -1.73 -0.62 6.39; C19 -1.85 -2.42 5.18; H20 -2.77 -2.78 5.67; H21 -1.91 -2.72 4.13; H22 -1.01 -2.97 5.63; H(l) 2.35 2.10 2.47; H(l) -2.47 0.18 2.47; H(l) -2.81 4.76 2.36"}, "notes": ["Al(C2H5)3* is bound differently on the clean face (Al to 2 Al; C to 1 Al), so the two faces' values are of unlike states."], "notes_on_the_results": {"doubts": ["Al(C2H5)3*, with the layer, moves an atom of the slab by about 0.93 Å, so it doesn't simply lie on the face as that was cut."]}, "run_times": ["a search for a fragment's layers with the learned potential PET-MAD (200 atoms): 8,650 s on 16 vCPUs (AMD EPYC).", "anneals by molecular dynamics, and relaxations with a learned potential, and not DFT (130 atoms): 82 s on one shared H100.", "relaxations with a learned potential, and not DFT, 2 runs (130 to 152 atoms): 2 s each on one shared H100.", "rev-vdW-DF2 relaxation of a slab in our DFT code, 10 runs (130 to 152 atoms): 135 to 646 s each on 16 vCPUs (AMD EPYC, Intel Xeon).", "rev-vdW-DF2 single point on a slab in our DFT code, with a search for lower electronic states, 8 runs (130 to 152 atoms): 65 to 722 s each on 16 vCPUs (AMD EPYC, Intel Xeon).", "a search for a fragment's poses with the learned potential PET-MAD (110 atoms): 2,764 s on 16 vCPUs (AMD EPYC).", "a search for a fragment's poses among spectators with the learned potential PET-MAD (152 atoms): 2,332 s on 16 vCPUs (AMD EPYC).", "r²SCAN+rVV10 single point on a slab in our DFT code, with a search for lower electronic states, 4 runs (130 to 152 atoms): 278 to 719 s each on 16 vCPUs (AMD EPYC, Intel Xeon).", "optB88-vdW single point on a slab in our DFT code, with a search for lower electronic states, 4 runs (130 to 152 atoms): 58 to 253 s each on 16 vCPUs (AMD EPYC, Intel Xeon).", "RPBE single point on a slab in our DFT code, with a search for lower electronic states, 4 runs (130 to 152 atoms): 43 to 64 s each on 16 vCPUs (AMD EPYC).", "rev-vdW-DF2 force constants of an adsorbate by finite differences in our DFT code, 4 runs (152 atoms): 1,280 to 3,488 s each on 16 vCPUs (AMD EPYC, Intel Xeon).", "rev-vdW-DF2 relaxation with a molecule's height held in our DFT code, with the learned potential PET-MAD choosing the steps, 2 runs (152 atoms): 189 to 260 s each on 16 vCPUs (AMD EPYC, Intel Xeon)."]}